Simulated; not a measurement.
{"material": "WSi₂ on AlSb(001)", "family": "semiconductors under one contact", "design": {"semiconductor": "AlSb", "face": "(001)", "contact": "WSi2"}, "name": "WSi₂ on AlSb(001)", "semiconductor": "AlSb", "semiconductor_face": "(001)", "contact": "WSi2", "contact_structure": "MoSi₂ type", "contact_space_group": "I4/mmm", "spin": "none, so any magnetic order is left out", "terminating_element": null, "segregated_element": null, "method": "Periodic cells of alternating semiconductor and contact, each with two interfaces and its own orientation of the contact, which takes the strain. The learned potential PET-MAD chose each cell's endings and arrangement. Our DFT code then relaxed all but the semiconductor's middle in r²SCAN (PAW, 480 eV). A barrier joins r²SCAN's Fermi level to the bulk's HSE06 band edges through the electrostatic potential in that middle, with spin–orbit coupling in the valence edge. It and the interface energy are means of the cell's two interfaces. The interface energy is against the bulk semiconductor and the strained contact, whose strain energy is the learned potential's, at the chemical potentials given, which are in the middle of any range that is left free, and against the pure element for any added atoms. That with no reservoir has each cell at the potentials that favour it least, of those that the two crystals allow. A relaxation has settled once its forces are under 0.12 eV/Å and the next step promises under 0.03 eV, or once they are under 0.35 eV/Å and two steps have gained under 0.03 eV.", "check_against_measurements": {"summary": "The calculated electron barriers were compared with 84 published values, for cleanly laid metals and a few silicides on 16 semiconductors, and their difference between two semiconductors under one contact was 0.42 eV off (root mean square), or 0.38 eV without two partly finished cases. Diamond, SiC, GaN and ZnO were then set aside, as their barriers had been 0.6 to 1.2 eV off in separate checks of changing the contact, and on the other eleven it was 0.30 eV off, against 0.58 eV for predicting none, with barriers that were 0.16 eV too low on average, and nearly 0.4 eV on ZnS, ZnTe and CdTe. The difference between two contacts on one III–V crystal was worse than predicting none, and so was that between two nitrides or other such compounds on Si or Ge. On Ge, counting a later comparison, six of the seven contacts that were calculated under 0.35 eV measure 0.49 to 0.60. The ordered alloys, InAs, GaSb, AlSb, AlP, BP, BAs, BeTe, CdSe, the polar faces of CdS, compound contacts on any of these but Si and Ge, hole barriers, interface energies and the effect of changing the face are unchecked.", "properties": {"electron barrier": {"bar": "missed, with an error in a change of 0.42 eV, against a bar of 0.40 and 1.50 for predicting no change, once two partly finished cases are counted", "least_change_taken_as_resolved": "0.45 eV"}}, "failed": {"a barrier's change between two contacts on one III–V crystal": "an error in a change of 0.22 eV, against a bar of 0.40 and 0.17 for predicting no change", "a barrier's change between two nitrides or other such compounds on Si or Ge": "an error in a change of 0.36 eV, against a bar of 0.40 and 0.26 for predicting no change"}}, "notes": ["every interface is clean and at 0 K; the search lets the outer 3 to 4 Å of each crystal mix, which for a reactive metal can take up most or all of the contact, as that may be only 11 Å thick", "the search is short and can miss the lowest arrangement, and the barriers have no image lowering or band bending", "the k-mesh is shifted to leave out the zone's centre, so states at a band's very edge aren't sampled; a negative barrier means that the Fermi level lies in the band, and its size is rough", "VASP supplied the band edges' small steps from the k-mesh to the true extrema, and the spin–orbit shift"], "electron_barrier_eV": 1.04, "hole_barrier_eV": 0.53, "hse06_band_gap_eV": 1.57, "interface_energy_J_per_m2": 2.15, "interface_energy_with_no_reservoir_J_per_m2": 2.33, "values_are": "means over the cells", "cells_without_a_result": 0, "barrier_standard_error_eV": 0.08, "barrier_standard_error_is": "from the 0.14 eV by which such a contact's cells usually scatter", "chemical_potentials_against_the_elements_eV": {"Al": -0.27, "Sb": -0.27, "W": -0.47, "Si": -0.23}, "cells": [{"contact_face": "(001)", "contact_strains_percent": [1.4, 1.4], "area_angstrom2": 95.5, "formula": "Al45Sb40Si69W36", "electron_barrier_eV": 1.03, "hole_barrier_eV": 0.55, "interface_energy_J_per_m2": 2.08, "rough_electron_barriers_at_the_semiconductors_upper_and_lower_faces_from_the_field_in_its_middle_eV": [0.96, 1.09], "k_mesh": [4, 4, 1], "largest_force_eV_per_angstrom": 0.084, "relaxation_settled": true, "thickest_mixed_layer_angstrom": 0.0, "contact_atoms": 105, "contact_atoms_over_3.6_angstrom_from_the_semiconductors": 71, "structure_from_the_learned_potential": {"lattice_angstrom": [[4.37, 8.74, 0.0], [-8.74, 4.37, 0.0], [-5.108, -2.127, 41.475]], "species": ["Si", "Si", "Si", "Si", "Si", "Si", "Si", "Si", "Si", "W", "W", "W", "W", "W", "W", "W", "W", "W", "Si", "Si", "Si", "Si", "Si", "Si", "Si", "Al", "Al", "Al", "Al", "Al", "Sb", "Sb", "Sb", "Sb", "Sb", "Al", "Al", "Al", "Al", "Al", "Sb", "Sb", "Sb", "Sb", "Sb", "Al", "Al", "Al", "Al", "Al", "Sb", "Sb", "Sb", "Sb", "Sb", "Al", "Al", "Al", "Al", "Al", "Sb", "Sb", "Sb", "Sb", "Sb", "Al", "Al", "Al", "Al", "Al", "Sb", "Sb", "Sb", "Sb", "Sb", "Al", "Al", "Al", "Al", "Al", "Sb", "Sb", "Sb", "Sb", "Sb", "Al", "Al", "Al", "Al", "Al", "Sb", "Sb", "Sb", "Sb", "Sb", "Al", "Al", "Al", "Al", "Al", "Sb", "Sb", "Sb", "Sb", "Sb", "Al", "Al", "Al", "Al", "Al", "Si", "Si", "Si", "Si", "Si", "Si", "Si", "Si", "W", "W", "W", "W", "W", "W", "W", "W", "W", "Si", "Si", "Si", "Si", "Si", "Si", "Si", "Si", "Si", "Si", "Si", "Si", "Si", "Si", "Si", "Si", "Si", "Si", "W", "W", "W", "W", "W", "W", "W", "W", "W", "Si", "Si", "Si", "Si", "Si", "Si", "Si", "Si", "Si", "Si", "Si", "Si", "Si", "Si", "Si", "Si", "Si", "Si", "W", "W", "W", "W", "W", "W", "W", "W", "W", "Si", "Si", "Si", "Si", "Si", "Si", "Si", "Si", "Si"], "cartesian_positions_angstrom": [[2.194, 8.758, -15.389], [-5.076, 8.754, -15.36], [0.737, 5.833, -15.362], [-0.718, 2.942, -15.36], [-3.62, 11.66, -15.36], [-0.732, 10.228, -15.358], [-3.644, 4.392, -15.357], [-2.191, 7.31, -15.269], [-6.53, 5.838, -15.268], [-0.024, 0.713, -14.123], [0.037, 8.065, -14.122], [1.444, 3.691, -14.12], [-1.43, 5.09, -14.12], [-2.93, 9.537, -14.097], [-5.795, 3.614, -14.095], [-4.364, 6.576, -14.078], [2.902, 6.553, -14.081], [-2.886, 2.227, -14.079], [2.191, 8.758, -12.886], [-5.124, 8.678, -12.855], [-3.594, 4.475, -12.847], [-3.772, 11.734, -12.836], [-0.583, 10.155, -12.834], [0.603, 5.905, -12.82], [-0.589, 2.876, -12.818], [-2.152, 7.304, -12.554], [-6.574, 5.842, -12.547], [2.536, 6.412, -11.356], [-2.513, 2.348, -11.349], [-2.188, 10.918, -11.123], [-6.411, 8.459, -10.115], [-2.336, 4.662, -10.101], [-6.509, 4.597, -10.029], [-2.235, 8.509, -10.022], [2.186, 8.746, -10.011], [-0.001, 4.375, -8.682], [-0.058, 8.674, -8.498], [-8.685, 4.444, -8.496], [-4.38, 8.686, -8.44], [-4.372, 4.424, -8.437], [-4.381, 2.165, -6.984], [-4.371, 6.556, -6.864], [-4.356, 10.948, -6.987], [-0.012, 2.259, -6.984], [0.014, 6.488, -6.982], [2.185, 6.555, -5.408], [-2.185, 2.185, -5.408], [-2.185, 6.555, -5.408], [-2.185, 10.925, -5.408], [-6.555, 6.555, -5.408], [2.185, 8.74, -3.863], [-2.185, 4.37, -3.863], [-2.185, 8.74, -3.863], [-6.555, 4.37, -3.863], [2.185, 4.37, -3.863], [-4.37, 8.74, -2.318], [0.0, 0.0, -2.318], [0.0, 4.37, -2.318], [0.0, 8.74, -2.318], [-4.37, 4.37, -2.318], [-4.37, 10.925, -0.772], [0.0, 2.185, -0.772], [0.0, 6.555, -0.772], [-4.37, 2.185, -0.772], [-4.37, 6.555, -0.772], [-2.185, 6.555, 0.772], [-2.185, 10.925, 0.772], [-6.555, 6.555, 0.772], [2.185, 6.555, 0.772], [-2.185, 2.185, 0.772], [-2.185, 8.74, 2.318], [-6.555, 4.37, 2.318], [2.185, 4.37, 2.318], [2.185, 8.74, 2.318], [-2.185, 4.37, 2.318], [0.0, 4.37, 3.863], [0.0, 8.74, 3.863], [-4.37, 4.37, 3.863], [-4.37, 8.74, 3.863], [-4.37, 13.11, 3.863], [0.0, 6.555, 5.408], [-4.37, 2.185, 5.408], [-4.37, 6.555, 5.408], [-4.37, 10.925, 5.408], [0.0, 2.185, 5.408], [-6.552, 6.548, 6.94], [2.202, 6.597, 6.942], [-2.183, 2.199, 6.97], [-2.198, 6.543, 6.962], [-2.2, 10.884, 6.938], [2.152, 4.39, 8.445], [-6.482, 4.334, 8.451], [-2.288, 8.722, 8.522], [2.269, 8.757, 8.532], [-2.208, 4.378, 8.56], [-0.02, 8.717, 9.91], [0.016, 4.468, 10.038], [-8.58, 4.427, 10.061], [-4.516, 8.684, 10.103], [-4.396, 4.297, 10.127], [-4.374, 10.938, 11.513], [0.372, 2.348, 11.557], [-0.063, 6.674, 11.581], [0.105, 10.754, 11.605], [-4.702, 6.428, 11.689], [2.198, 7.514, 12.866], [-1.789, 1.663, 12.889], [-2.221, 10.141, 12.911], [-2.416, 6.286, 12.966], [0.755, 2.954, 14.244], [-5.131, 5.96, 14.457], [-2.135, 4.359, 14.46], [-3.632, 8.72, 14.472], [-2.131, 11.898, 14.541], [3.723, 8.82, 14.546], [2.117, 5.735, 14.56], [0.621, 10.324, 14.577], [-0.693, 7.374, 14.581], [-1.505, 2.224, 15.731], [-2.894, 6.641, 15.764], [1.45, 8.068, 15.77], [-1.468, 9.554, 15.77], [-5.781, 8.086, 15.782], [-4.359, 3.751, 15.796], [-7.274, 5.167, 15.806], [-4.376, 11.003, 15.818], [-0.024, 5.181, 15.82], [0.722, 2.986, 16.967], [-3.648, 8.81, 17.03], [-2.183, 4.44, 17.029], [-5.089, 5.914, 17.038], [-2.196, 11.736, 17.05], [3.645, 8.812, 17.055], [2.192, 5.905, 17.058], [0.732, 10.266, 17.057], [-0.727, 7.355, 17.065], [-1.447, 2.262, 18.338], [-7.284, 5.189, 18.348], [-4.369, 3.723, 18.338], [1.454, 8.088, 18.345], [-4.367, 10.998, 18.338], [-1.461, 9.545, 18.344], [0.0, 5.16, 18.341], [-5.831, 8.083, 18.338], [-2.914, 6.634, 18.346], [0.727, 10.273, 19.638], [3.637, 8.818, 19.646], [-2.186, 11.733, 19.645], [-0.729, 7.362, 19.645], [2.183, 5.904, 19.647], [-3.643, 8.818, 19.64], [-2.188, 4.444, 19.64], [0.725, 2.988, 19.63], [-5.099, 5.906, 19.64], [-1.455, 2.262, 20.916], [-7.284, 5.176, 20.923], [-4.372, 3.72, 20.915], [1.458, 8.088, 20.926], [-4.371, 11.004, 20.916], [-1.456, 9.548, 20.918], [0.002, 5.173, 20.914], [-5.829, 8.089, 20.914], [-2.914, 6.632, 20.916], [0.729, 10.274, 22.251], [3.642, 8.818, 22.256], [-2.186, 11.733, 22.252], [-0.726, 7.36, 22.25], [2.185, 5.905, 22.254], [-3.643, 8.82, 22.242], [-2.185, 4.446, 22.241], [0.729, 2.99, 22.246], [-5.102, 5.905, 22.248], [-1.459, 9.546, 23.517], [1.458, 8.088, 23.536], [-4.373, 11.005, 23.525], [-2.916, 6.633, 23.517], [-0.002, 5.172, 23.517], [-5.83, 8.093, 23.518], [-4.372, 3.72, 23.517], [-1.458, 2.261, 23.523], [-7.29, 5.179, 23.535], [0.734, 10.261, 24.826], [3.642, 8.818, 24.835], [-2.192, 11.744, 24.826], [-0.716, 7.359, 24.818], [2.184, 5.916, 24.837], [-3.642, 8.822, 24.806], [-2.186, 4.444, 24.805], [0.728, 2.98, 24.833], [-5.112, 5.906, 24.818]]}, "structure_relaxed_in_r2scan": {"lattice_angstrom": [[4.37, 8.74, 0.0], [-8.74, 4.37, 0.0], [-5.106, -2.129, 41.424]], "species": ["Si", "Si", "Si", "Si", "Si", "Si", "Si", "Si", "Si", "W", "W", "W", "W", "W", "W", "W", "W", "W", "Si", "Si", "Si", "Si", "Si", "Si", "Si", "Al", "Al", "Al", "Al", "Al", "Sb", "Sb", "Sb", "Sb", "Sb", "Al", "Al", "Al", "Al", "Al", "Sb", "Sb", "Sb", "Sb", "Sb", "Al", "Al", "Al", "Al", "Al", "Sb", "Sb", "Sb", "Sb", "Sb", "Al", "Al", "Al", "Al", "Al", "Sb", "Sb", "Sb", "Sb", "Sb", "Al", "Al", "Al", "Al", "Al", "Sb", "Sb", "Sb", "Sb", "Sb", "Al", "Al", "Al", "Al", "Al", "Sb", "Sb", "Sb", "Sb", "Sb", "Al", "Al", "Al", "Al", "Al", "Sb", "Sb", "Sb", "Sb", "Sb", "Al", "Al", "Al", "Al", "Al", "Sb", "Sb", "Sb", "Sb", "Sb", "Al", "Al", "Al", "Al", "Al", "Si", "Si", "Si", "Si", "Si", "Si", "Si", "Si", "W", "W", "W", "W", "W", "W", "W", "W", "W", "Si", "Si", "Si", "Si", "Si", "Si", "Si", "Si", "Si", "Si", "Si", "Si", "Si", "Si", "Si", "Si", "Si", "Si", "W", "W", "W", "W", "W", "W", "W", "W", "W", "Si", "Si", "Si", "Si", "Si", "Si", "Si", "Si", "Si", "Si", "Si", "Si", "Si", "Si", "Si", "Si", "Si", "Si", "W", "W", "W", "W", "W", "W", "W", "W", "W", "Si", "Si", "Si", "Si", "Si", "Si", "Si", "Si", "Si"], "cartesian_positions_angstrom": [[2.194, 8.756, -15.344], [-5.063, 8.758, -15.336], [0.741, 5.826, -15.313], [-0.722, 2.946, -15.312], [-3.626, 11.662, -15.323], [-0.722, 10.224, -15.323], [-3.658, 4.385, -15.335], [-2.187, 7.32, -15.252], [-6.537, 5.822, -15.252], [-0.025, 0.71, -14.065], [0.042, 8.062, -14.066], [1.457, 3.663, -14.069], [-1.437, 5.11, -14.069], [-2.916, 9.547, -14.102], [-5.804, 3.599, -14.103], [-4.362, 6.571, -14.047], [2.916, 6.526, -14.032], [-2.898, 2.245, -14.03], [2.194, 8.754, -12.833], [-5.073, 8.711, -12.846], [-3.64, 4.435, -12.841], [-3.78, 11.713, -12.774], [-0.572, 10.169, -12.774], [0.674, 5.911, -12.794], [-0.657, 2.861, -12.79], [-2.13, 7.391, -12.539], [-6.598, 5.752, -12.534], [2.661, 6.355, -11.346], [-2.644, 2.404, -11.345], [-2.182, 10.928, -11.074], [-6.509, 8.394, -10.115], [-2.241, 4.73, -10.105], [-6.469, 4.634, -10.017], [-2.27, 8.484, -10.016], [2.186, 8.748, -10.048], [-0.002, 4.374, -8.605], [-0.06, 8.685, -8.521], [-8.679, 4.431, -8.52], [-4.433, 8.649, -8.462], [-4.314, 4.463, -8.456], [-4.373, 2.185, -7.003], [-4.371, 6.558, -6.851], [-4.367, 10.928, -7.005], [-0.009, 2.224, -6.963], [0.01, 6.521, -6.963], [2.185, 6.555, -5.408], [-2.185, 2.185, -5.408], [-2.185, 6.555, -5.408], [-2.185, 10.925, -5.408], [-6.555, 6.555, -5.408], [2.185, 8.74, -3.863], [-2.185, 4.37, -3.863], [-2.185, 8.74, -3.863], [-6.555, 4.37, -3.863], [2.185, 4.37, -3.863], [-4.37, 8.74, -2.318], [0.0, 0.0, -2.318], [0.0, 4.37, -2.318], [0.0, 8.74, -2.318], [-4.37, 4.37, -2.318], [-4.37, 10.925, -0.772], [0.0, 2.185, -0.772], [0.0, 6.555, -0.772], [-4.37, 2.185, -0.772], [-4.37, 6.555, -0.772], [-2.185, 6.555, 0.772], [-2.185, 10.925, 0.772], [-6.555, 6.555, 0.772], [2.185, 6.555, 0.772], [-2.185, 2.185, 0.772], [-2.185, 8.74, 2.318], [-6.555, 4.37, 2.318], [2.185, 4.37, 2.318], [2.185, 8.74, 2.318], [-2.185, 4.37, 2.318], [0.0, 4.37, 3.863], [0.0, 8.74, 3.863], [-4.37, 4.37, 3.863], [-4.37, 8.74, 3.863], [-4.37, 13.11, 3.863], [0.0, 6.555, 5.408], [-4.37, 2.185, 5.408], [-4.37, 6.555, 5.408], [-4.37, 10.925, 5.408], [0.0, 2.185, 5.408], [-6.551, 6.548, 6.945], [2.202, 6.598, 6.944], [-2.186, 2.2, 6.978], [-2.191, 6.551, 6.98], [-2.199, 10.884, 6.942], [2.151, 4.397, 8.443], [-6.494, 4.33, 8.456], [-2.263, 8.733, 8.546], [2.246, 8.758, 8.542], [-2.204, 4.377, 8.573], [-0.013, 8.731, 9.99], [0.023, 4.433, 10.06], [-8.6, 4.413, 10.06], [-4.509, 8.702, 10.093], [-4.399, 4.332, 10.135], [-4.404, 10.942, 11.541], [0.476, 2.302, 11.569], [-0.107, 6.642, 11.624], [0.154, 10.806, 11.675], [-4.795, 6.465, 11.679], [2.178, 7.527, 12.934], [-1.731, 1.803, 12.967], [-2.204, 10.131, 12.932], [-2.489, 6.313, 12.965], [0.732, 2.94, 14.27], [-5.134, 5.987, 14.437], [-2.111, 4.358, 14.425], [-3.631, 8.667, 14.434], [-2.154, 11.849, 14.561], [3.753, 8.85, 14.521], [2.123, 5.752, 14.55], [0.613, 10.332, 14.557], [-0.692, 7.336, 14.571], [-1.5, 2.232, 15.692], [-2.899, 6.608, 15.71], [1.464, 8.103, 15.739], [-1.503, 9.521, 15.733], [-5.787, 8.074, 15.75], [-4.363, 3.777, 15.749], [-7.248, 5.185, 15.797], [-4.375, 10.999, 15.802], [-0.014, 5.152, 15.795], [0.726, 2.982, 16.984], [-3.66, 8.788, 17.007], [-2.182, 4.439, 17.003], [-5.085, 5.924, 17.035], [-2.192, 11.733, 17.026], [3.662, 8.811, 17.026], [2.182, 5.92, 17.023], [0.73, 10.268, 17.028], [-0.721, 7.342, 17.038], [-1.452, 2.256, 18.329], [-7.283, 5.178, 18.339], [-4.371, 3.715, 18.324], [1.459, 8.085, 18.33], [-4.367, 10.998, 18.327], [-1.46, 9.546, 18.332], [0.005, 5.158, 18.328], [-5.832, 8.084, 18.332], [-2.908, 6.626, 18.336], [0.727, 10.274, 19.614], [3.639, 8.816, 19.623], [-2.18, 11.728, 19.618], [-0.728, 7.354, 19.618], [2.187, 5.894, 19.618], [-3.637, 8.809, 19.616], [-2.186, 4.439, 19.614], [0.73, 2.986, 19.614], [-5.093, 5.894, 19.624], [-1.456, 2.255, 20.895], [-7.281, 5.17, 20.903], [-4.37, 3.71, 20.898], [1.461, 8.085, 20.899], [-4.368, 10.999, 20.895], [-1.455, 9.54, 20.895], [0.003, 5.172, 20.894], [-5.825, 8.084, 20.896], [-2.912, 6.624, 20.895], [0.73, 10.267, 22.235], [3.643, 8.812, 22.235], [-2.185, 11.726, 22.237], [-0.725, 7.356, 22.234], [2.188, 5.901, 22.232], [-3.642, 8.817, 22.229], [-2.181, 4.438, 22.231], [0.73, 2.984, 22.232], [-5.098, 5.899, 22.235], [-1.452, 9.539, 23.508], [1.459, 8.084, 23.514], [-4.363, 10.998, 23.504], [-2.911, 6.628, 23.504], [0.001, 5.17, 23.496], [-5.824, 8.084, 23.498], [-4.372, 3.715, 23.508], [-1.459, 2.256, 23.502], [-7.284, 5.17, 23.515], [0.732, 10.253, 24.81], [3.644, 8.812, 24.803], [-2.186, 11.741, 24.81], [-0.714, 7.355, 24.796], [2.178, 5.902, 24.8], [-3.636, 8.81, 24.782], [-2.187, 4.444, 24.782], [0.739, 2.984, 24.8], [-5.11, 5.899, 24.796]]}}, {"contact_face": "(001)", "contact_strains_percent": [-3.8, -3.8], "area_angstrom2": 38.2, "formula": "Al18Sb17Si29W16", "electron_barrier_eV": 1.15, "hole_barrier_eV": 0.42, "interface_energy_J_per_m2": 2.11, "k_mesh": [4, 4, 1], "largest_force_eV_per_angstrom": 0.11, "relaxation_settled": true, "thickest_mixed_layer_angstrom": 0.0, "contact_atoms": 45, "contact_atoms_over_3.6_angstrom_from_the_semiconductors": 29, "structure_from_the_learned_potential": {"lattice_angstrom": [[4.37, 4.37, 0.0], [-4.37, 4.37, 0.0], [-2.055, -0.068, 41.65]], "species": ["Si", "Si", "Si", "Si", "W", "W", "W", "W", "Si", "Si", "Al", "Sb", "Al", "Sb", "Sb", "Al", "Al", "Sb", "Sb", "Al", "Al", "Sb", "Sb", "Al", "Al", "Sb", "Sb", "Al", "Al", "Sb", "Sb", "Al", "Al", "Sb", "Sb", "Al", "Al", "Sb", "Sb", "Al", "Al", "Sb", "Sb", "Al", "Al", "Si", "Si", "Si", "W", "W", "W", "W", "Si", "Si", "Si", "Si", "Si", "Si", "Si", "Si", "W", "W", "W", "W", "Si", "Si", "Si", "Si", "Si", "Si", "Si", "Si", "W", "W", "W", "W", "Si", "Si", "Si", "Si"], "cartesian_positions_angstrom": [[2.127, 4.445, -15.447], [-0.062, 2.246, -15.421], [-0.038, 6.614, -15.409], [-2.24, 4.421, -15.393], [2.127, 2.271, -14.213], [4.285, 4.431, -14.177], [-0.034, 4.428, -14.168], [-2.227, 2.232, -14.109], [2.119, 4.381, -12.815], [0.035, 2.236, -12.73], [-2.269, 4.526, -12.63], [-0.091, 6.626, -12.291], [-1.771, 2.197, -11.097], [2.175, 4.171, -10.071], [-2.194, 4.549, -9.954], [0.016, 4.391, -8.511], [4.345, 4.347, -8.509], [-0.011, 2.186, -6.974], [0.013, 6.555, -6.943], [-2.185, 2.185, -5.408], [2.185, 2.185, -5.408], [-2.185, 4.37, -3.863], [2.185, 4.37, -3.863], [0.0, 0.0, -2.318], [0.0, 4.37, -2.318], [0.0, 2.185, -0.772], [0.0, 6.555, -0.772], [2.185, 6.555, 0.772], [2.185, 2.185, 0.772], [-2.185, 4.37, 2.318], [2.185, 4.37, 2.318], [0.0, 0.0, 3.863], [0.0, 4.37, 3.863], [0.0, 2.185, 5.408], [0.0, 6.555, 5.408], [-2.181, 2.183, 6.938], [2.179, 2.183, 6.964], [2.178, 4.388, 8.5], [-2.192, 4.347, 8.5], [-0.012, 8.711, 10.052], [-0.011, 4.395, 10.052], [0.198, 2.183, 11.463], [-0.171, 6.552, 11.616], [-2.143, 2.18, 12.706], [0.243, 2.18, 14.098], [2.266, 4.374, 14.213], [-2.105, 4.356, 14.211], [-0.018, 6.549, 14.287], [-2.122, 2.181, 15.627], [0.074, 4.392, 15.668], [-4.296, 4.341, 15.669], [-2.085, 6.551, 15.72], [0.069, 2.18, 16.891], [2.263, 4.372, 16.918], [-2.107, 4.357, 16.918], [0.09, 6.55, 16.943], [-2.102, 2.18, 18.259], [-4.293, 4.37, 18.252], [0.077, 4.361, 18.252], [-2.112, 6.55, 18.263], [0.077, 6.552, 19.598], [2.261, 4.369, 19.602], [-2.109, 4.365, 19.603], [0.075, 2.182, 19.595], [-2.108, 2.18, 20.904], [-4.293, 4.365, 20.903], [0.077, 4.365, 20.902], [-2.108, 6.55, 20.905], [0.076, 6.55, 22.25], [2.261, 4.364, 22.251], [-2.108, 4.365, 22.251], [0.077, 2.18, 22.249], [-2.108, 6.551, 23.558], [0.075, 4.368, 23.56], [-4.295, 4.365, 23.563], [-2.112, 2.181, 23.553], [0.076, 6.556, 24.898], [2.266, 4.362, 24.898], [-2.115, 4.365, 24.9], [0.079, 2.175, 24.889]]}, "structure_relaxed_in_r2scan": {"lattice_angstrom": [[4.37, 4.37, 0.0], [-4.37, 4.37, 0.0], [-2.046, -0.061, 41.621]], "species": ["Si", "Si", "Si", "Si", "W", "W", "W", "W", "Si", "Si", "Al", "Sb", "Al", "Sb", "Sb", "Al", "Al", "Sb", "Sb", "Al", "Al", "Sb", "Sb", "Al", "Al", "Sb", "Sb", "Al", "Al", "Sb", "Sb", "Al", "Al", "Sb", "Sb", "Al", "Al", "Sb", "Sb", "Al", "Al", "Sb", "Sb", "Al", "Al", "Si", "Si", "Si", "W", "W", "W", "W", "Si", "Si", "Si", "Si", "Si", "Si", "Si", "Si", "W", "W", "W", "W", "Si", "Si", "Si", "Si", "Si", "Si", "Si", "Si", "W", "W", "W", "W", "Si", "Si", "Si", "Si"], "cartesian_positions_angstrom": [[2.108, 4.457, -15.424], [-0.074, 2.233, -15.414], [-0.023, 6.596, -15.396], [-2.25, 4.412, -15.36], [2.128, 2.277, -14.218], [4.278, 4.409, -14.165], [-0.051, 4.418, -14.124], [-2.214, 2.224, -13.992], [2.097, 4.388, -12.776], [0.086, 2.205, -12.697], [-2.296, 4.534, -12.59], [-0.09, 6.588, -12.18], [-1.676, 2.218, -11.058], [2.16, 4.185, -10.054], [-2.203, 4.58, -9.928], [0.006, 4.398, -8.489], [4.327, 4.347, -8.495], [-0.012, 2.187, -6.966], [0.011, 6.56, -6.931], [-2.185, 2.185, -5.408], [2.185, 2.185, -5.408], [-2.185, 4.37, -3.863], [2.185, 4.37, -3.863], [0.0, 0.0, -2.318], [0.0, 4.37, -2.318], [0.0, 2.185, -0.772], [0.0, 6.555, -0.772], [2.185, 6.555, 0.772], [2.185, 2.185, 0.772], [-2.185, 4.37, 2.318], [2.185, 4.37, 2.318], [0.0, 0.0, 3.863], [0.0, 4.37, 3.863], [0.0, 2.185, 5.408], [0.0, 6.555, 5.408], [-2.179, 2.183, 6.94], [2.178, 2.184, 6.97], [2.183, 4.391, 8.5], [-2.187, 4.346, 8.5], [-0.003, 8.706, 10.055], [-0.004, 4.399, 10.056], [0.228, 2.182, 11.458], [-0.25, 6.553, 11.622], [-2.16, 2.177, 12.654], [0.204, 2.18, 14.087], [2.244, 4.366, 14.146], [-2.127, 4.364, 14.147], [0.039, 6.551, 14.293], [-2.116, 2.18, 15.514], [0.07, 4.379, 15.626], [-4.3, 4.351, 15.627], [-2.082, 6.55, 15.714], [0.058, 2.18, 16.856], [2.261, 4.391, 16.882], [-2.108, 4.339, 16.883], [0.113, 6.55, 16.918], [-2.095, 2.18, 18.251], [-4.292, 4.373, 18.24], [0.079, 4.357, 18.241], [-2.112, 6.55, 18.246], [0.086, 6.551, 19.56], [2.264, 4.37, 19.571], [-2.106, 4.359, 19.572], [0.075, 2.18, 19.56], [-2.103, 2.179, 20.888], [-4.291, 4.367, 20.886], [0.08, 4.364, 20.885], [-2.107, 6.55, 20.88], [0.076, 6.55, 22.234], [2.265, 4.361, 22.233], [-2.106, 4.369, 22.233], [0.083, 2.18, 22.239], [-2.1, 6.548, 23.548], [0.079, 4.371, 23.548], [-4.29, 4.359, 23.548], [-2.109, 2.181, 23.535], [0.081, 6.56, 24.863], [2.27, 4.361, 24.876], [-2.116, 4.363, 24.876], [0.086, 2.173, 24.87]]}}, {"contact_face": "(103)", "contact_strains_percent": [-0.3, -3.8], "area_angstrom2": 76.4, "formula": "Al37Sb32Si55W28", "electron_barrier_eV": 0.93, "hole_barrier_eV": 0.64, "interface_energy_J_per_m2": 2.26, "k_mesh": [4, 2, 1], "largest_force_eV_per_angstrom": 0.079, "relaxation_settled": true, "thickest_mixed_layer_angstrom": 0.0, "contact_atoms": 83, "contact_atoms_over_3.6_angstrom_from_the_semiconductors": 60, "structure_from_the_learned_potential": {"lattice_angstrom": [[4.37, 4.37, 0.0], [-8.74, 8.74, 0.0], [-2.903, 5.028, 40.793]], "species": ["Si", "Si", "W", "W", "Si", "Si", "W", "Si", "Si", "W", "Si", "Si", "W", "Si", "W", "W", "W", "Si", "Si", "Si", "Si", "Si", "Si", "Al", "Al", "Al", "Al", "Al", "Sb", "Sb", "Sb", "Sb", "Al", "Al", "Al", "Al", "Sb", "Sb", "Sb", "Sb", "Al", "Al", "Al", "Al", "Sb", "Sb", "Sb", "Sb", "Al", "Al", "Al", "Al", "Sb", "Sb", "Sb", "Sb", "Al", "Al", "Al", "Al", "Sb", "Sb", "Sb", "Sb", "Al", "Al", "Al", "Al", "Sb", "Sb", "Sb", "Sb", "Al", "Al", "Al", "Al", "Sb", "Sb", "Sb", "Sb", "Al", "Al", "Al", "Al", "Sb", "Sb", "Sb", "Sb", "Al", "Al", "Al", "Al", "Si", "Si", "Si", "Si", "Si", "Si", "Si", "W", "W", "W", "W", "Si", "W", "W", "Si", "Si", "Si", "Si", "W", "W", "Si", "Si", "Si", "Si", "Si", "Si", "Si", "Si", "W", "W", "W", "W", "Si", "Si", "Si", "Si", "Si", "Si", "Si", "Si", "W", "W", "W", "W", "Si", "Si", "Si", "Si", "Si", "Si", "Si", "Si", "W", "W", "W", "W", "Si", "Si", "Si", "Si"], "cartesian_positions_angstrom": [[3.694, 3.906, -15.552], [1.5, 1.697, -15.548], [1.15, 4.274, -15.585], [-1.024, 2.091, -15.58], [-6.879, 7.909, -15.543], [-1.392, 4.637, -15.525], [-4.321, 7.546, -15.551], [-3.958, 4.985, -15.497], [-4.709, 10.075, -15.527], [-2.152, 9.741, -15.549], [-1.744, 7.211, -15.486], [0.808, 6.848, -15.506], [-3.944, 11.456, -13.593], [2.246, 3.06, -13.58], [-0.529, 6.009, -13.57], [-6.103, 9.27, -13.568], [-2.696, 3.836, -13.538], [2.058, 5.628, -13.548], [-3.126, 6.351, -13.48], [-5.733, 6.761, -13.513], [0.124, 0.879, -13.485], [-3.571, 8.912, -13.45], [-0.202, 3.493, -13.439], [-0.948, 8.617, -13.284], [1.005, 6.418, -11.427], [-5.469, 11.106, -11.414], [-1.814, 6.492, -11.332], [-2.64, 11.006, -11.35], [-2.344, 4.21, -10.109], [-6.404, 8.895, -10.121], [2.156, 4.394, -10.038], [-2.159, 8.763, -9.985], [0.031, 0.115, -8.583], [-0.051, 4.24, -8.558], [-4.339, 8.747, -8.446], [-0.025, 8.733, -8.421], [-0.001, 2.172, -6.918], [-0.021, 6.475, -6.995], [-4.365, 6.562, -6.925], [-4.35, 11.0, -7.005], [-2.185, 10.925, -5.408], [2.185, 2.185, -5.408], [-2.185, 2.185, -5.408], [-2.185, 6.555, -5.408], [-6.555, 8.74, -3.863], [2.185, 4.37, -3.863], [-2.185, 4.37, -3.863], [-2.185, 8.74, -3.863], [0.0, 8.74, -2.318], [-4.37, 8.74, -2.318], [0.0, 0.0, -2.318], [0.0, 4.37, -2.318], [-4.37, 6.555, -0.772], [-4.37, 10.925, -0.772], [0.0, 2.185, -0.772], [0.0, 6.555, -0.772], [-2.185, 2.185, 0.772], [-2.185, 6.555, 0.772], [-2.185, 10.925, 0.772], [2.185, 2.185, 0.772], [-2.185, 4.37, 2.318], [-2.185, 8.74, 2.318], [-6.555, 8.74, 2.318], [2.185, 4.37, 2.318], [0.0, 0.0, 3.863], [0.0, 4.37, 3.863], [-4.37, 4.37, 3.863], [-4.37, 8.74, 3.863], [0.0, 2.185, 5.408], [0.0, 6.555, 5.408], [-4.37, 6.555, 5.408], [-4.37, 10.925, 5.408], [-2.181, 10.898, 6.94], [2.18, 2.226, 6.939], [-2.202, 2.126, 6.96], [-2.171, 6.599, 6.96], [-6.566, 8.752, 8.42], [-2.179, 4.359, 8.433], [-2.108, 8.769, 8.562], [2.098, 4.338, 8.582], [-4.393, 8.777, 9.949], [0.007, 0.013, 9.97], [-4.231, 4.406, 10.102], [-0.152, 4.294, 10.137], [-4.314, 10.949, 11.46], [-0.002, 6.542, 11.573], [-4.209, 6.718, 11.627], [-0.112, 2.017, 11.728], [-2.093, 10.485, 12.85], [2.236, 2.554, 12.917], [-2.032, 7.683, 12.939], [2.002, 5.398, 12.964], [-0.97, 4.195, 14.97], [-4.293, 9.631, 14.97], [-6.494, 7.442, 15.018], [-3.588, 4.548, 15.015], [-4.63, 12.244, 15.027], [1.164, 6.461, 15.072], [-6.853, 10.012, 15.04], [-3.939, 7.064, 15.088], [-0.611, 1.667, 15.109], [-1.764, 9.235, 15.124], [1.58, 3.862, 15.124], [-1.403, 6.672, 15.112], [-3.488, 11.029, 17.084], [-5.672, 8.846, 17.078], [-3.145, 8.459, 17.05], [2.366, 5.226, 17.065], [-5.309, 6.294, 17.06], [0.164, 3.029, 17.066], [-2.382, 3.393, 17.108], [-0.199, 5.567, 17.112], [-6.021, 11.407, 17.058], [-2.782, 5.92, 17.073], [-0.57, 8.117, 17.08], [-8.227, 9.216, 17.077], [-4.882, 10.242, 19.109], [0.586, 6.965, 19.123], [-7.064, 8.057, 19.112], [-1.598, 4.782, 19.124], [-1.965, 7.32, 19.136], [3.508, 4.047, 19.144], [-4.149, 5.137, 19.139], [1.322, 1.862, 19.137], [0.965, 4.404, 19.132], [-2.327, 9.864, 19.118], [-1.224, 2.222, 19.131], [-4.51, 7.683, 19.124], [2.114, 3.249, 21.166], [-1.167, 8.714, 21.152], [-0.07, 1.066, 21.163], [-3.352, 6.528, 21.151], [-3.714, 9.076, 21.161], [1.752, 5.794, 21.169], [-5.9, 6.891, 21.159], [-0.433, 3.609, 21.17], [-0.796, 6.156, 21.17], [-4.076, 11.62, 21.179], [-2.981, 3.968, 21.172], [-6.258, 9.438, 21.179], [0.36, 4.997, 23.2], [-2.917, 10.475, 23.207], [-1.829, 2.808, 23.208], [-5.101, 8.283, 23.205], [-5.463, 10.828, 23.213], [-0.007, 7.543, 23.185], [-7.647, 8.646, 23.2], [-2.19, 5.358, 23.182], [-2.543, 7.908, 23.197], [2.92, 4.62, 23.228], [-4.73, 5.722, 23.2], [0.732, 2.437, 23.228]]}, "structure_relaxed_in_r2scan": {"lattice_angstrom": [[4.37, 4.37, 0.0], [-8.74, 8.74, 0.0], [-2.932, 5.06, 40.832]], "species": ["Si", "Si", "W", "W", "Si", "Si", "W", "Si", "Si", "W", "Si", "Si", "W", "Si", "W", "W", "W", "Si", "Si", "Si", "Si", "Si", "Si", "Al", "Al", "Al", "Al", "Al", "Sb", "Sb", "Sb", "Sb", "Al", "Al", "Al", "Al", "Sb", "Sb", "Sb", "Sb", "Al", "Al", "Al", "Al", "Sb", "Sb", "Sb", "Sb", "Al", "Al", "Al", "Al", "Sb", "Sb", "Sb", "Sb", "Al", "Al", "Al", "Al", "Sb", "Sb", "Sb", "Sb", "Al", "Al", "Al", "Al", "Sb", "Sb", "Sb", "Sb", "Al", "Al", "Al", "Al", "Sb", "Sb", "Sb", "Sb", "Al", "Al", "Al", "Al", "Sb", "Sb", "Sb", "Sb", "Al", "Al", "Al", "Al", "Si", "Si", "Si", "Si", "Si", "Si", "Si", "W", "W", "W", "W", "Si", "W", "W", "Si", "Si", "Si", "Si", "W", "W", "Si", "Si", "Si", "Si", "Si", "Si", "Si", "Si", "W", "W", "W", "W", "Si", "Si", "Si", "Si", "Si", "Si", "Si", "Si", "W", "W", "W", "W", "Si", "Si", "Si", "Si", "Si", "Si", "Si", "Si", "W", "W", "W", "W", "Si", "Si", "Si", "Si"], "cartesian_positions_angstrom": [[3.732, 3.897, -15.605], [1.516, 1.687, -15.578], [1.164, 4.264, -15.563], [-1.012, 2.098, -15.593], [-6.856, 7.91, -15.56], [-1.389, 4.652, -15.559], [-4.313, 7.544, -15.572], [-3.947, 4.982, -15.543], [-4.694, 10.088, -15.534], [-2.139, 9.733, -15.541], [-1.72, 7.205, -15.537], [0.808, 6.856, -15.535], [-3.928, 11.488, -13.604], [2.318, 3.067, -13.656], [-0.526, 6.027, -13.579], [-6.134, 9.306, -13.535], [-2.703, 3.882, -13.554], [2.039, 5.67, -13.589], [-3.081, 6.384, -13.56], [-5.717, 6.789, -13.542], [0.09, 0.865, -13.556], [-3.595, 8.924, -13.471], [-0.24, 3.505, -13.477], [-0.952, 8.62, -13.367], [1.082, 6.412, -11.463], [-5.428, 11.115, -11.418], [-1.76, 6.47, -11.332], [-2.592, 10.991, -11.382], [-2.355, 4.227, -10.071], [-6.429, 8.906, -10.135], [2.154, 4.382, -10.036], [-2.164, 8.737, -9.959], [0.03, 0.117, -8.575], [-0.057, 4.237, -8.553], [-4.356, 8.759, -8.455], [-0.035, 8.743, -8.394], [-0.003, 2.173, -6.907], [-0.022, 6.474, -6.982], [-4.37, 6.578, -6.913], [-4.348, 11.0, -6.996], [-2.185, 10.925, -5.408], [2.185, 2.185, -5.408], [-2.185, 2.185, -5.408], [-2.185, 6.555, -5.408], [-6.555, 8.74, -3.863], [2.185, 4.37, -3.863], [-2.185, 4.37, -3.863], [-2.185, 8.74, -3.863], [0.0, 8.74, -2.318], [-4.37, 8.74, -2.318], [0.0, 0.0, -2.318], [0.0, 4.37, -2.318], [-4.37, 6.555, -0.772], [-4.37, 10.925, -0.772], [0.0, 2.185, -0.772], [0.0, 6.555, -0.772], [-2.185, 2.185, 0.772], [-2.185, 6.555, 0.772], [-2.185, 10.925, 0.772], [2.185, 2.185, 0.772], [-2.185, 4.37, 2.318], [-2.185, 8.74, 2.318], [-6.555, 8.74, 2.318], [2.185, 4.37, 2.318], [0.0, 0.0, 3.863], [0.0, 4.37, 3.863], [-4.37, 4.37, 3.863], [-4.37, 8.74, 3.863], [0.0, 2.185, 5.408], [0.0, 6.555, 5.408], [-4.37, 6.555, 5.408], [-4.37, 10.925, 5.408], [-2.18, 10.902, 6.94], [2.182, 2.204, 6.938], [-2.205, 2.128, 6.956], [-2.17, 6.593, 6.962], [-6.542, 8.74, 8.423], [-2.194, 4.354, 8.423], [-2.109, 8.768, 8.556], [2.09, 4.331, 8.553], [-4.375, 8.753, 9.977], [0.008, -0.012, 9.928], [-4.236, 4.398, 10.108], [-0.162, 4.282, 10.113], [-4.34, 10.949, 11.451], [-0.016, 6.522, 11.567], [-4.204, 6.683, 11.666], [-0.102, 1.997, 11.66], [-2.123, 10.538, 12.896], [2.208, 2.559, 12.896], [-2.019, 7.713, 12.938], [2.012, 5.448, 12.972], [-0.936, 4.149, 15.019], [-4.291, 9.54, 14.96], [-6.427, 7.445, 15.043], [-3.61, 4.47, 15.068], [-4.62, 12.285, 15.116], [1.245, 6.417, 15.099], [-6.787, 10.024, 15.069], [-3.879, 6.982, 15.022], [-0.551, 1.66, 15.089], [-1.736, 9.233, 15.135], [1.625, 3.842, 15.106], [-1.387, 6.718, 15.173], [-3.48, 11.019, 17.045], [-5.654, 8.826, 17.085], [-3.123, 8.441, 17.042], [2.394, 5.207, 17.071], [-5.284, 6.287, 17.064], [0.199, 3.017, 17.08], [-2.356, 3.381, 17.106], [-0.187, 5.561, 17.076], [-6.012, 11.4, 17.08], [-2.769, 5.908, 17.089], [-0.562, 8.13, 17.119], [-8.199, 9.22, 17.106], [-4.866, 10.242, 19.112], [0.6, 6.963, 19.124], [-7.053, 8.049, 19.114], [-1.583, 4.781, 19.13], [-1.954, 7.32, 19.133], [3.513, 4.051, 19.148], [-4.136, 5.14, 19.138], [1.337, 1.861, 19.136], [0.975, 4.408, 19.147], [-2.317, 9.869, 19.127], [-1.214, 2.227, 19.15], [-4.499, 7.684, 19.134], [2.116, 3.257, 21.176], [-1.164, 8.722, 21.158], [-0.065, 1.073, 21.172], [-3.348, 6.539, 21.162], [-3.71, 9.087, 21.17], [1.754, 5.808, 21.183], [-5.897, 6.902, 21.167], [-0.433, 3.623, 21.176], [-0.794, 6.174, 21.183], [-4.078, 11.634, 21.191], [-2.983, 3.984, 21.188], [-6.257, 9.45, 21.188], [0.353, 5.017, 23.216], [-2.926, 10.493, 23.213], [-1.833, 2.831, 23.224], [-5.108, 8.306, 23.209], [-5.473, 10.853, 23.23], [-0.016, 7.567, 23.207], [-7.649, 8.661, 23.211], [-2.194, 5.384, 23.203], [-2.551, 7.935, 23.212], [2.91, 4.651, 23.247], [-4.741, 5.748, 23.221], [0.718, 2.462, 23.248]]}}], "notes_on_the_results": {"notes": ["the search could add or remove atoms at the chemical potentials given, as if from a reservoir, and the interface energy includes what that gained; had the two crystals been their only source, with pure elements left over, the same cells would give 2.33 J/m², or less if those elements reacted in turn"]}, "run_times": ["structure search with the learned potential PET-MAD, 4 runs (68 to 190 atoms): 367 to 833 s each on 16 vCPUs (AMD EPYC).", "r²SCAN relaxation in our DFT code, 3 runs (80 to 190 atoms): 63 to 274 s each on 16 vCPUs (AMD EPYC).", "r²SCAN single point in our DFT code (190 atoms): 479 s on 60 vCPUs (AMD EPYC).", "r²SCAN single point in our DFT code, 2 runs (80 to 152 atoms): 77 to 139 s each on 16 vCPUs (AMD EPYC, Intel Xeon)."]}